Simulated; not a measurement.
{"formula": "CeRh3", "space_group": "Pm-3m", "property": "relaxed structure and ground state", "method": {"name": "revPBE+D3", "program": "dft", "in_general": "The crystal is relaxed with density functional theory in a plane-wave PAW code, using revPBE+D3, with spin. That is revPBE, a GGA functional, with the D3(BJ) correction for dispersion forces. DFT starts from a learned potential's guess (PET-MAD or PET-OMat) where that lies near the starting structure, and from the starting structure too where the guess goes far. A few collinear magnetic orders are tried wherever a moment survives, and the relaxation keeps the starting symmetry unless such an order lowers it. All this is at 0 K, for perfectly ordered crystals, without zero-point energy, spin–orbit coupling or a Hubbard U."}, "notes": ["Ce's 4f electrons are in the valence. Functionals often place such levels poorly, and we haven't tested revPBE+D3 on them."], "structure": {"cell": {"a": 3.992}, "sites": [["Ce", "1a", 0, 0, 0], ["Rh", "3c", 0, 0.5, 0.5]], "relaxed_in": "revPBE+D3", "starting_structure": "a measured one from the Crystallography Open Database", "before_relaxation": {"space_group": "Pm-3m", "cell": {"a": 4.023}, "sites": [["Ce", "1a", 0, 0, 0], ["Rh", "3c", 0, 0.5, 0.5]]}}, "values": {"volume_Å3_per_atom": 15.91, "density_g_per_cm3": 11.71, "formation_energy_eV_per_atom": -0.604, "band_gap_eV": 0.0, "magnetic_order": "none"}, "measured": ["Measured at an unlisted temperature: a = 4.023 Å (Harris et al., Journal of the Less-Common Metals 29, 299, 1972; COD 1524497). The relaxed volume is 2.3% smaller."], "notes_on_the_results": {"notes": ["Relaxed CeRh₃: space group Pm-3m, 4 atoms in the primitive cell, 15.91 Å³ per atom, 11.71 g/cm³", "Neighbours: Ce has 12 Rh at 2.82 Å [cuboctahedron]. Rh has 4 Ce at 2.82 Å and 8 Rh at 2.82 Å [cuboctahedron]. The shortest Ce–Ce distance is 3.99 Å.", "Formation energy: −0.604 eV per atom, from fcc Ce (space group Fm-3m) and fcc Rh (space group Fm-3m).", "Magnetism: no moments. No lower state came from starting with parallel spins.", "Band gap (revPBE+D3): none, so it is a metal. The density of states at the Fermi level, averaged over about 0.1 eV, is 0.79 per eV per atom."]}, "run_times": {"this_calculation": ["revPBE+D3 single point, 4 runs (4 atoms): from 3 s (500 k-points, light settings) to 11 s (500 k-points, spin-polarised, light settings) on 4 vCPUs (Intel Xeon), summing to 30 s.", "revPBE+D3 relaxation, 2 runs (4 atoms): 17 s (9×9×9 k-mesh, 5 steps) and 42 s (3,456 k-points, 4 steps) on 4 vCPUs (Intel Xeon).", "revPBE+D3 single point with band energies (4 atoms, 686 k-points, bands at 140 k-points): 7 s on 4 vCPUs (Intel Xeon).", "s-dftd3, D3 dispersion energies at several volumes (4 atoms): 1 s on 4 vCPUs (AMD EPYC).", "Together these used 6.5 vCPU-minutes."]}}